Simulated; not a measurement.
{"defect": "F in place of O", "place": "2.4 Å from the electrode's outer plane at interface 1", "stack": "orthorhombic Hf₀.₅Zr₀.₅O₂ between W(001) electrodes with 6.0 more O per nm²", "series": ["F in place of O, in a stack of orthorhombic Hf₀.₅Zr₀.₅O₂ between W(001) electrodes with 6.0 more O per nm², by its depth", "Impurities in place of O at interface 1, in a stack of orthorhombic Hf₀.₅Zr₀.₅O₂ between W(001) electrodes with 6.0 more O per nm², by the element", "F in place of O at the interface, for orthorhombic Hf₀.₅Zr₀.₅O₂ between electrodes, by the electrode"], "model": "The clean cell has 274 atoms and an area of 133 Å², with sides of 11.4 and 11.7 Å. It repeats the electrode and the oxide with no vacuum, so it's a shorted capacitor with two interfaces, whose outer planes of metal are 18.6 Å apart. The electrode is 6 atomic planes of bcc W(001). It's strained by +3.0% and −1.2% in the plane, to fit the oxide, which has r²SCAN's lattice. The oxide has 8 O atoms beyond its formula for each interface. Its interior is polarised across the layers, from interface 2 towards interface 1, and its planes of Hf and Zr alternate. From interface 1 to 2, its planes of 10 cations have 18, 20, 20, 20, 20, 20 and 18 O atoms before, between and after them. The learned potential PET-MAD annealed its faces from 2200 K, with springs that kept the electrode whole and the layers from mixing. r²SCAN took the lowest of 3 such stacks, tried 14 local disturbances on it (none of the last round lowered it by over 0.06 eV), and relaxed its atoms and period. It is one model, and a real interface has many structures. ", "method": "Plane-wave PAW DFT, with waves that fade out about a cutoff of 510 eV and end at 561, a shifted 2×2×1 k-mesh and 0.2 eV of Gaussian smearing, extrapolated to none. The meta-GGA r²SCAN relaxed all the atoms. The screened hybrid HSE06, the meta-GGA LAK and the GGA PBEsol are single points on its structures. Each functional's last run had a search for lower electronic states, and a free spin unless a note says otherwise. A hybrid gives the oxide the widest gap of these, and is the least suited to the metal. The learned potential PET-MAD relaxed 13 starts at this site. r²SCAN relaxed 3 of the resulting forms. Before r²SCAN's lowest form was chosen, another learned potential relaxed 64 distortions of the best so far, which gave no new form to try. The lattice is the clean stack's. Every formation energy includes r²SCAN's step to a 4×4×1 mesh, which is −0.03 eV. The oxide's band edges are its bulk's in the same functional, lined up by the potential at its inner atoms. The cell is neutral, so any charge on the defect comes from the electrodes, whose Fermi level sets it. Every value is for this cell's 7.5 × 10¹³ defects per cm², with no correction to a lone defect. Inside the oxide that density favours smaller charges, lowers a positive defect's levels and raises a negative one's. No value has vibrations or temperature.", "known_errors": "Against 10 measured barriers for electrons, in stacks with stoichiometric interfaces, HSE06 was 1.34 eV off on average (42% of their size), mostly too low. That failed our check, as it did no better between like cases than predicting no change. Against 8 measured barriers for electrons, in stacks with oxidised interfaces, HSE06 was 0.80 eV off on average (25% of their size), mostly too low. That failed our check, as it did no better between like cases than predicting no change. A defect's shift of the barrier had the measured sign in 9 of 9 cases in HSE06, as a median over sites, though 7 of those medians were under 0.1 eV. No formation energy or size of a shift was checked. Where this model's barriers differ from a real gate's, a defect inside the oxide can take another charge there, and its energy differs by about its charge times that. In r²SCAN, doubling the cell's area (at one k-point) lowered the formation energies of charged defects inside the oxide by 0.07 to 0.21 eV in HfO₂ (four cases, averaging 3.5% of their mean size) and by 0.4 to 0.5 eV in SiO₂ (three, 23%). It moved two in amorphous Al₂O₃ by −0.1 and +0.7 eV, the second of which had rebuilt the small cell's glass, and two at an interface by up to 0.06 eV. A harder search, from other random starts, agreed within 0.02 eV in 22 of 23 sampled cases, and lowered one O vacancy in a glass by 1.4 eV (23%). Both used only PET-MAD. Further starts from another learned potential lowered 5 of 50 cases by over 0.1 eV, by a median of 0.4 eV (19%) and up to 4.8, and the method says whether this case had those. No search annealed, so a lower form can still be missed, above all in a glass.", "notes": ["In LAK the spins of far atoms differ from the clean stack's, which adds noise to that energy."], "conventions": "A formation energy exchanges atoms with F₂ molecules and O₂ molecules. Edges and peaks count from the Fermi level, and the near atoms' places from the defect, with z rising through the oxide from interface 1 to 2. The barrier runs from the Fermi level to the oxide's conduction edge. The bands' shift fades towards a far electrode because the two are shorted. The barrier's shift follows that of the bands back to the nearer interface, and a positive one raises the electrode's effective work function. A peak is one in the density of Kohn–Sham states on the oxide's atoms near the defect, between −5 and +2.8 eV, and isn't a charge transition level. An orbital of both spins that lay wholly on those atoms would count as two states.", "the_site_in_the_clean_stack_in_r²SCAN": [{"atom": "O83", "bonds_angstrom": ["Zr 2.04", "Zr 2.05", "W 2.13"], "bader_charge": -1.27}], "formation_energy_eV": {"HSE06": -0.38, "LAK": -0.32, "r²SCAN": -0.3, "PBEsol": -0.15}, "electron_barrier_of_the_clean_interface_eV": {"HSE06": 1.6, "LAK": 1.27, "r²SCAN": 1.24, "PBEsol": 1.06}, "shift_of_that_barrier_eV": {"HSE06": -0.1, "LAK": -0.08, "r²SCAN": -0.08, "PBEsol": -0.06}, "agreement_of_the_functionals": {"formation_energy": "the same sign in all, with a spread of 0.23 eV, or 80% of its mean size", "shift_of_the_barrier": "the same sign in all, with a spread of 0.04 eV, or 50% of its mean size"}, "relaxed_structure": {"r²SCAN": {"bonds_angstrom": {"F275": {"Zr94": 2.05, "Zr95": 2.13}}, "largest_move_of_a_host_atom_angstrom": {"within 5 Å": 0.49, "beyond": 0.14}, "near_atoms_angstrom": {"F275": [0.0, 0.0, 0.0], "Zr94": [-1.31, -1.34, 0.84], "Zr95": [2.04, 0.46, 0.4], "O85": [1.0, 2.16, -0.53], "O114": [-0.19, -0.73, 2.5], "O84": [-0.47, -2.56, -0.58], "O261": [2.31, -1.25, -0.74], "O100": [-2.05, 0.72, 1.68], "W67": [-0.06, 1.62, -2.25], "O265": [-1.55, 2.17, -0.9], "O115": [1.38, 1.57, 2.13], "O262": [-2.71, -1.07, -0.67], "O103": [2.34, -1.32, 1.75], "Hf124": [-0.44, 1.28, 3.02], "W71": [-1.96, -1.28, -2.46], "W77": [2.54, -0.21, -2.46], "O106": [-0.77, 3.16, 1.68]}}}, "electrons": {"HSE06": {"oxide_edges_nearest_the_defect_in_the_clean_stack_eV": {"valence": -3.96, "conduction": 1.61}, "those_edges_as_the_layer_of_defects_shifts_them_eV": {"valence": -4.03, "conduction": 1.54}, "peaks_that_it_adds_in_that_gap": "none found", "bader_electrons_gained_by_the_electrode": 0.49, "bader_charges": {"F275": -0.8, "Zr94": 2.71, "Zr95": 2.62}, "their_changes_from_the_clean_stack": {"Zr94": 0.02, "Zr95": 0.05}, "spin_on_the_near_atoms_muB": 0.04, "shift_of_the_oxide's_bands_eV_by_distance_from_that_interface": {"4 Å": -0.08, "7 Å": -0.07, "10 Å": -0.04, "12 Å": -0.03, "15 Å": -0.03}}, "LAK": {"oxide_edges_nearest_the_defect_in_the_clean_stack_eV": {"valence": -3.29, "conduction": 1.28}, "those_edges_as_the_layer_of_defects_shifts_them_eV": {"valence": -3.35, "conduction": 1.22}, "peaks_that_it_adds_in_that_gap": "none found", "bader_electrons_gained_by_the_electrode": 0.5, "bader_charges": {"F275": -0.81, "Zr94": 2.7, "Zr95": 2.61}, "their_changes_from_the_clean_stack": {"Zr94": 0.02, "Zr95": 0.05}, "spin_on_the_near_atoms_muB": 0.35, "shift_of_the_oxide's_bands_eV_by_distance_from_that_interface": {"4 Å": -0.07, "7 Å": -0.06, "10 Å": -0.04, "12 Å": -0.03, "15 Å": -0.02}}, "r²SCAN": {"oxide_edges_nearest_the_defect_in_the_clean_stack_eV": {"valence": -3.2, "conduction": 1.26}, "those_edges_as_the_layer_of_defects_shifts_them_eV": {"valence": -3.26, "conduction": 1.19}, "peaks_that_it_adds_in_that_gap": "none found", "bader_electrons_gained_by_the_electrode": 0.48, "bader_charges": {"F275": -0.79, "Zr94": 2.67, "Zr95": 2.58}, "their_changes_from_the_clean_stack": {"Zr94": 0.02, "Zr95": 0.04}, "spin_on_the_near_atoms_muB": 0.0, "shift_of_the_oxide's_bands_eV_by_distance_from_that_interface": {"4 Å": -0.07, "7 Å": -0.06, "10 Å": -0.04, "12 Å": -0.03, "15 Å": -0.03}}, "PBEsol": {"oxide_edges_nearest_the_defect_in_the_clean_stack_eV": {"valence": -2.8, "conduction": 1.07}, "those_edges_as_the_layer_of_defects_shifts_them_eV": {"valence": -2.85, "conduction": 1.02}, "peaks_that_it_adds_in_that_gap": "none found", "bader_electrons_gained_by_the_electrode": 0.45, "bader_charges": {"F275": -0.77, "Zr94": 2.55, "Zr95": 2.46}, "their_changes_from_the_clean_stack": {"Zr94": 0.02, "Zr95": 0.05}, "spin_on_the_near_atoms_muB": 0.0, "shift_of_the_oxide's_bands_eV_by_distance_from_that_interface": {"4 Å": -0.05, "7 Å": -0.04, "10 Å": -0.03, "12 Å": -0.02, "15 Å": -0.02}}}, "run_times": ["search of the defect's forms with the learned potential PET-MAD (274 atoms): 328 s on 16 vCPUs (AMD EPYC).", "relaxation with r²SCAN, 4 runs (274 atoms): 97 to 427 s each on 32 vCPUs (AMD EPYC, Intel Xeon).", "single point with r²SCAN, 4 runs (274 atoms): 347 to 1,541 s each on 32 vCPUs (AMD EPYC, Intel Xeon).", "relaxations with a learned potential, and not DFT (274 atoms): 13 s on one shared H100.", "single point with HSE06, 2 runs (274 atoms): 322 to 863 s each on one H200.", "single point with LAK, 2 runs (274 atoms): 4,591 to 5,114 s each on 32 vCPUs (AMD EPYC, Intel Xeon).", "single point with PBEsol, 2 runs (274 atoms): 509 to 687 s each on 32 vCPUs (AMD EPYC)."]}